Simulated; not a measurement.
{"step": "CuI* + B* → Cu* + BI*", "face": "Cu(111)", "about": "Part of a network of reactions for the thermal atomic layer deposition of Cu on itself. The slab was cut from the crystal at rev-vdW-DF2's lattice (a = 3.608 Å), and is 6.2 Å thick, with its lowest 50% of atoms held. In rev-vdW-DF2's tests of this slab with Cl, CO and an adatom, a finer k-mesh than the energies' moved an energy of adsorption by up to 0.02 eV (1.4%), a wider cell (where the site was the same) by 0.03 eV (2.2%), and more held layers by 0.04 eV (3.0%), where the percentages are of those energies' mean size.", "method": "Plane-wave PAW DFT in our DFT code. rev-vdW-DF2 made the structures and vibrations, from starts that learned potentials proposed, and r²SCAN+rVV10, optB88-vdW and RPBE are single points on those structures. optB88-vdW is close kin to rev-vdW-DF2, so their agreement shows little, and RPBE has no dispersion, so it binds large fragments too weakly. A star marks what is adsorbed. Each fragment is alone in its cell on a clean face, where a film that grows is crowded and rough. Energies are electronic, with no zero-point energy unless they say so. The slab is Cu64, with its lowest 32 atoms held, in a cell of 0.90 nm² by 22.5 Å, with a dipole correction. Its k-mesh is 2×2 shifted for structures and 4×4 shifted for energies, which are extrapolated from a Gaussian smearing of 0.2 eV. Each energy had a search for lower electronic states. rev-vdW-DF2's also tested for a magnet, and the other methods have spin only where it found one. Wavenumbers are with the slab held still, so by the reduced mass the stretch of a bond to one of its atoms is too low, by up to about half where that atom is much the lighter. Reactants and products are each at their lowest found, and apart, from runs that aren't among those timed here. For a metal complex that any cycle doses, a whole silane, H2, O2, O3 and N2O, that is only among the forms in which it lands from the gas. Atoms count as bonded within 1.22 times the sum of their covalent radii plus 0.1 Å, and hollows of different stacking aren't told apart.", "search": "The learned potential PET-MAD began 18 scans and 40 guesses with the bonds half made, and refined the lowest, which it also tried at 24 other places. Another learned potential climbed from 32 copies of the lowest tops. DFT tried 2 of the lowest paths, and a lower one may exist. Moves between sites and conformers are taken to be faster than the step. One calculator jumped between all these structures, which is the likely cause of any warning on its trajectory's energy.", "known_errors": ["Against 15 barriers of small molecules on Ru, Rh, Ir and NiAl, derived from measurements (three are those of functionals that match molecular beams, one of them RPBE), the mean absolute error was 0.41 eV (46% of the mean size) in rev-vdW-DF2, 0.50 (55%) in r²SCAN+rVV10, 0.35 (39%) in optB88-vdW and 0.16 (18%) in RPBE. On average rev-vdW-DF2 put the 7 from the gas 0.56 eV (77%) too low, the 5 splittings on the surface 0.29 eV (31%) too low and the 3 recombinations 0.28 eV (22%) too high. In rev-vdW-DF2, 29 differences between them of over 0.2 eV (0.87 on average) were 58% off, and 86% had the right sign. So rev-vdW-DF2 missed our pass mark (0.2 eV and 25%, with differences under 50% off and 85% right in sign). RPBE met it. Trends between faces are barely tested. No measured case had a halogen, a precursor or a large ligand, or was on Mo or a silicide.", "In all 26 whole reactions that were checked against tabulated enthalpies (of metal halides, carbonyls and RuO₄), all four methods put the way from the gaseous precursor to the film too far uphill, by a mean 1.6 to 1.9 eV a molecule (47% to 57% of the mean size). Their spread doesn't show this error, and how it's shared among the steps is unknown.", "A random 162 steps were searched again on PET-MAD alone, about three times as hard and from another seed. In rev-vdW-DF2 its top was over 0.1 eV lower (about 14% of a typical barrier) in 24, and that much higher in 11. Only 10 of the lower ones were converged saddles that lead to the products, and those were at most 0.5 eV lower.", "As a test of the program alone, VASP made r²SCAN+rVV10 single points on the same structures for 1099 steps of smaller fragments without spin. Its barriers differed from our DFT code's by a mean 0.004 eV (0.6% of their mean size), and by at most 0.03."], "outcome": "The top is a saddle that was converged on DFT's forces, with a negative curvature along its mode. DFT relaxations from its two sides gave the structures before and after it. Those could stop at 0.05 eV/Å, so either may be a shelf and no true minimum. It's the highest point of a path of several stages, not all of which DFT followed.", "top_above_the_reactants_eV": {"rev-vdW-DF2": -0.14, "r²SCAN+rVV10": -0.02, "optB88-vdW": -0.15, "RPBE": -0.5, "range": "0.48 eV, 237% of their mean size (0.13 eV without RPBE)"}, "reaction_energy_eV": {"rev-vdW-DF2": -0.27, "r²SCAN+rVV10": 0.02, "optB88-vdW": -0.32, "RPBE": -0.59, "range": "0.61 eV, 203% of their mean size (0.34 eV without RPBE)", "signs": "too near zero to tell"}, "rates": {"about": "By transition-state theory, at kT/h over the highest in free energy of the top and the two sides, with no tunnelling, diffusion or count of equivalent paths. Where two fragments meet, a constant is per site, and is to be multiplied by both coverages. The adsorbate's atoms vibrate harmonically on a rigid slab, with imaginary modes and those under 50 cm⁻¹ raised to that, which understates the entropy of what is loosely bound.", "°C": [200, 300, 400], "forward": {"rev-vdW-DF2_zero_point_change_to_the_top_eV": 0.0, "rev-vdW-DF2_prefactor_over_the_top_at_300_°C_per_s": "1.5e+12", "log10_rate_constant_per_s": {"rev-vdW-DF2": [13.0, 13.1, 13.1], "r²SCAN+rVV10": [12.3, 12.3, 12.3], "optB88-vdW": [13.0, 13.1, 13.1], "RPBE": [13.0, 13.1, 13.1], "range": [0.7, 0.8, 0.8], "range_without_RPBE": [0.7, 0.8, 0.8]}}, "backward": {"rev-vdW-DF2_zero_point_change_to_the_top_eV": 0.0, "rev-vdW-DF2_prefactor_over_the_top_at_300_°C_per_s": "1.5e+12", "log10_rate_constant_per_s": {"rev-vdW-DF2": [10.1, 10.7, 11.1], "r²SCAN+rVV10": [12.6, 12.5, 12.5], "optB88-vdW": [9.6, 10.3, 10.8], "RPBE": [6.7, 7.9, 8.7], "range": [5.9, 4.6, 3.8], "range_without_RPBE": [3.0, 2.2, 1.7]}}}, "in_rev-vdW-DF2": {"apart": {"CuI*": "Cu to 3 Cu; I to 2 Cu", "B*": "B to 4 Cu", "Cu*": "Cu to 3 Cu", "BI*": "B to 3 Cu"}, "along_the_path": {"before": {"eV_against_the_top_on_the_structures_mesh": -0.74, "parting_Cu1–I2_Å": 2.58, "forming_I2–B3_Å": 4.5, "bonded": "Cu to 3 Cu; I to 3 Cu; B to 3 Cu"}, "top": {"eV_against_the_top_on_the_structures_mesh": 0.0, "parting_Cu1–I2_Å": 2.41, "forming_I2–B3_Å": 3.25, "bonded": "Cu to 3 Cu; B to 3 Cu"}, "after": {"eV_against_the_top_on_the_structures_mesh": -0.47, "parting_Cu1–I2_Å": 2.68, "forming_I2–B3_Å": 2.23, "bonded": "Cu to 3 Cu; B to 3 Cu"}}, "at_the_top": {"bonds_to_the_slab_Å": {"Cu1–Cu(s)": [2.45, 2.5, 2.66], "B3–Cu(s)": [1.93, 2.0, 2.01]}, "own_bonds_Å": {"Cu1–I2": 2.41, "Cu1–B3": 1.93}, "bader_charge_e": -0.13, "bader_charges_e": {"Cu1": 0.17, "I2": -0.27, "B3": -0.02}, "work_function_eV": {"clean": 5.02, "with_it": 5.63}, "d_band_centre_of_the_bonded_atoms_when_clean_eV": -2.44, "largest_move_of_a_slab_atom_Å": 0.1, "wavenumbers_cm-1": "27i 11 39 68 141 255 314 424 641", "structure_Å": "Cu1 0.00 0.00 2.04; I2 0.24 -0.68 4.34; B3 0.15 -1.77 1.27; Cu(s) -1.14 -0.92 0.00; Cu(s) 1.51 -0.92 0.05; Cu(s) 0.20 1.32 -0.02; Cu(s) 0.20 -3.25 0.04"}}, "notes": ["In rev-vdW-DF2, r²SCAN+rVV10, optB88-vdW, RPBE the top lies below the reactants or the products, so the barrier is only the rise to the higher of those."], "notes_on_the_results": {"doubts": ["The minimum just before the top, with the reactants side by side, lies 0.86 eV below them apart, so the barrier from there is that much higher."]}, "run_times": ["a search for a fragment's poses with the learned potential PET-MAD (66 atoms): 137 s on 16 vCPUs (AMD EPYC).", "a search for a step's saddles with the learned potential PET-MAD (67 atoms): 746 s on 16 vCPUs (Intel Xeon).", "rev-vdW-DF2 search for a saddle and its ends in our DFT code, with the learned potential PET-MAD choosing the steps (67 atoms): 1,370 s on 16 vCPUs (Intel Xeon).", "rev-vdW-DF2 relaxation of a slab in our DFT code (64 atoms): 33 s on 16 vCPUs (AMD EPYC).", "rev-vdW-DF2 single point on a slab in our DFT code, with a search for lower electronic states, 3 runs (64 to 67 atoms): 61 to 580 s each on 16 vCPUs (AMD EPYC, Intel Xeon).", "r²SCAN+rVV10 single point on a slab in our DFT code, with a search for lower electronic states, 2 runs (64 to 67 atoms): 156 to 231 s each on 16 vCPUs (AMD EPYC).", "optB88-vdW single point on a slab in our DFT code, with a search for lower electronic states, 2 runs (64 to 67 atoms): 51 to 114 s each on 16 vCPUs (AMD EPYC, Intel Xeon).", "RPBE single point on a slab in our DFT code, with a search for lower electronic states, 2 runs (64 to 67 atoms): 42 to 137 s each on 16 vCPUs (AMD EPYC, Intel Xeon).", "searches for saddles and their ends with a learned potential, and not DFT (67 atoms): 7 s on one shared H100.", "rev-vdW-DF2 force constants of an adsorbate by finite differences in our DFT code (67 atoms): 261 s on 16 vCPUs (AMD EPYC)."]}